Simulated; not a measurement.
{"formula": "Ni2PtSn6", "space_group": "P-31m", "property": "orbital make-up of the electronic states", "method": {"name": "r²SCAN, with Löwdin's projections of the states", "program": "our DFT code", "known_error": "In our tests on 61 crystals, our DFT code and VASP agreed within 0.05 eV on a centre and 1 point on a share nine times in ten, but another choice of orbitals often changes a share by 10 to 60% of itself, and typically moves a centre by 0.1 eV, or by 0.3 for an early metal's d and 0.7 for a metal's p."}, "notes": ["Our DFT code projects the states on free atoms' orbitals, made orthogonal by Löwdin's method, and our own script averages over energy, so counts and shares are approximate.", "A shell's centre is the mean energy of the middle 80% of its filled states, over all its element's atoms, and its marks are the means around their 10% and 90% points. Its count includes its share of the bonds, so a formally empty shell has one too.", "Energies are from the Fermi level, and states are counted down to −12 eV, or −17 for Sn 5s and Sn 5p. A shell may have gaps between its marks, so its centre is a mean and needn't be a level. Weight in a distant band can pull a mark far out, and the centre too.", "Densities of states are of both spins, and are converged to about 5%, except beside narrow peaks and in dips. Those at the Fermi level are averaged over about 0.1 eV, so beside a steep edge they take in its tail.", "The rest of the states lies in shells that aren't named, such as most elements' outer s, or in no orbital, as between the atoms. Most metals' empty p shells aren't projected on, so their neighbours' counts and shares take in part of that weight.", "These states are calculated without spin–orbit coupling, which would split Pt 5d and Sn 5p.", "The remaining notes are on the crystal's structure and ground state.", "r²SCAN puts grey tin, the reference for Sn, about 0.1 eV per atom too far below white tin, the metal (against the real difference in Mehl et al., arXiv:2010.07168). So a metal's formation energy can be about 0.1 eV too high for each Sn atom, as our fit to measured intermetallics also finds, with a wide scatter. That changes its energy above the hull only where elemental Sn is a competing phase."], "structure": {"cell": {"a": 6.409, "c": 5.663}, "sites": [["Ni", "2c", "1/3", "2/3", 0], ["Pt", "1b", 0, 0, 0.5], ["Sn", "6k", 0.367, 0, 0.2697]], "relaxed_in": "r²SCAN", "starting_structure": "a calculated one from the Alexandria database"}, "values": {"filled_shells": {"Ni 3d": {"electrons_per_atom": 8.9, "centre_eV": -2.01, "lower_mark_eV": -3.1, "upper_mark_eV": -1.1}, "Pt 5d": {"electrons_per_atom": 9.1, "centre_eV": -3.51, "lower_mark_eV": -5.2, "upper_mark_eV": -2.0}, "Sn 5s": {"electrons_per_atom": 1.6, "centre_eV": -6.94, "lower_mark_eV": -9.6, "upper_mark_eV": -2.3}, "Sn 5p": {"electrons_per_atom": 2.5, "centre_eV": -2.99, "lower_mark_eV": -7.5, "upper_mark_eV": -0.5}}, "states_at_the_fermi_level_per_eV_per_atom": 0.48, "mean_states_per_eV_per_atom_in_ranges_from_the_fermi_level": {"−1.5 to 0 eV": 0.65, "−0.3 to 0 eV": 0.57, "0 to 0.3 eV": 0.4, "0 to 1.5 eV": 0.41}, "shares_at_the_fermi_level_percent": {"Sn 5p": 64, "Ni 3d": 16, "Sn 5s": 10, "Pt 5d": 5, "the rest": 6}, "states_at_the_fermi_level_per_eV_per_atom_of_its_element": {"Ni 3d": 0.34, "Pt 5d": 0.2, "Sn 5s": 0.07, "Sn 5p": 0.46}}, "ground_state": {"method": "r²SCAN", "program": "our DFT code", "energy_above_hull_meV_per_atom": 121, "magnetic_order": "none"}, "notes_on_the_results": {"notes": ["Within 1.5 eV of the Fermi level the density of states, per eV and atom and averaged over about 0.1 eV, is highest (1.08) at the lower end of that range. Within 1.5 eV of the Fermi level it is lowest (0.35) at +0.30 eV."]}, "run_times": {"this_property": ["Our DFT code, r²SCAN single point with density of states (9 atoms, 7×7×7 k-mesh, 12×12×12 k-mesh for the density of states): 15 s on 16 vCPUs (AMD EPYC)."]}}